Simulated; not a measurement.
{"material": "amorphous As₃₃Se₆₇", "nominal_atomic_percent": {"As": 33.0, "Se": 67.0}, "how_its_cells_were_made": "A learned potential (a NEP) cooled 6 melts of about 100 atoms (starting temperature 1200 K) at 0.7 K/ps, under 0.3 GPa, and another, PET-MAD, annealed them. VASP, in r²SCAN+rVV10 without spin, then relaxed each glass's atoms and volume at 0 K. The melts were cooled under a load, which was chosen to bring six trial glasses near their measured densities. So fast a quench leaves more disorder than a real glass has, and the composition may really crystallise or unmix.", "cell": "Number 2 of 6. One cell's values scatter about the glass's.", "atoms_in_the_cell": {"As": 34, "Se": 69}, "structure": {"method": "A learned potential's quench, last relaxed in r²SCAN+rVV10 by our DFT code.", "cubic_cell_side_angstrom": 14.502, "positions_angstrom": {"As": [[4.13, 12.89, 0.41], [11.93, 12.94, 14.34], [3.17, 0.71, 3.22], [3.46, 1.92, 8.54], [7.42, 0.94, 2.96], [11.59, 13.01, 3.48], [10.07, 4.83, 5.62], [7.61, 3.98, 1.56], [0.54, 0.62, 1.02], [8.46, 0.82, 11.48], [9.32, 8.25, 12.35], [13.23, 0.97, 5.45], [8.85, 6.83, 3.22], [0.75, 5.67, 9.72], [2.36, 4.55, 0.06], [1.68, 9.64, 11.37], [10.16, 3.47, 13.55], [4.02, 9.41, 1.42], [6.63, 6.9, 10.84], [13.86, 9.79, 14.02], [3.91, 9.49, 5.2], [8.28, 12.3, 2.97], [11.73, 9.68, 6.0], [2.64, 1.61, 12.1], [8.08, 12.46, 7.83], [0.5, 8.89, 4.62], [4.57, 9.35, 9.26], [2.67, 6.86, 7.4], [6.55, 7.4, 5.71], [10.58, 12.49, 10.43], [0.76, 13.14, 12.34], [13.81, 5.72, 12.91], [10.4, 2.7, 8.94], [13.63, 13.71, 8.3]], "Se": [[14.43, 11.95, 6.89], [1.19, 0.34, 10.64], [8.81, 4.14, 10.11], [11.96, 0.1, 1.62], [4.4, 12.5, 8.18], [7.83, 3.08, 13.81], [8.65, 8.45, 4.98], [10.64, 1.52, 12.24], [13.78, 11.78, 0.87], [3.5, 3.26, 10.55], [2.61, 3.39, 6.74], [10.24, 5.06, 11.69], [13.47, 8.04, 1.14], [0.88, 14.4, 3.29], [5.82, 2.08, 8.14], [11.99, 4.08, 4.26], [7.79, 7.69, 8.87], [2.85, 1.42, 0.94], [1.74, 9.99, 13.77], [13.92, 3.7, 9.67], [5.67, 1.92, 5.82], [8.32, 8.34, 1.41], [5.46, 9.44, 3.36], [5.41, 12.78, 6.08], [9.51, 13.73, 4.54], [11.7, 0.15, 7.2], [6.33, 12.65, 9.59], [4.17, 14.24, 11.84], [12.11, 7.36, 5.44], [8.69, 12.95, 11.87], [12.99, 10.06, 3.99], [1.6, 6.41, 13.24], [9.05, 0.68, 9.14], [13.91, 2.8, 1.03], [5.47, 10.89, 0.17], [8.13, 13.95, 1.18], [9.56, 10.9, 8.9], [11.61, 10.76, 11.84], [4.11, 5.66, 1.38], [5.71, 14.23, 13.63], [3.8, 10.74, 11.08], [0.63, 0.54, 6.91], [0.29, 6.4, 7.47], [9.38, 2.82, 6.74], [13.51, 3.31, 5.85], [0.84, 4.4, 1.94], [8.95, 6.77, 14.22], [2.43, 9.18, 8.11], [10.37, 11.21, 2.4], [14.05, 3.4, 12.01], [2.06, 10.71, 4.25], [7.38, 5.89, 7.4], [4.83, 7.49, 0.11], [13.56, 6.99, 10.92], [4.56, 3.98, 5.55], [13.49, 9.95, 7.67], [10.07, 10.18, 13.53], [11.28, 6.08, 7.27], [5.8, 2.48, 1.97], [7.05, 9.0, 11.95], [0.84, 7.73, 2.48], [0.16, 11.44, 10.73], [4.63, 13.31, 2.75], [9.16, 2.63, 2.81], [6.69, 5.86, 3.86], [4.33, 7.18, 10.32], [13.13, 14.23, 12.63], [3.07, 7.17, 5.0], [6.99, 11.04, 6.22]]}}, "density": {"method": "The volume that VASP's r²SCAN+rVV10 gave after the learned potential's quench.", "known_error": "It was about 4% under the measured density in 32 chalcogenide glasses and films.", "g_per_cm3": 4.35}, "thermal_conductivity": {"method": "Calculated by the harmonic theory of Allen and Feldman, in r²SCAN+rVV10 without spin, by our plane-wave PAW DFT code. That relaxed the cell's atoms again at its volume, to 0.003 eV/Å, and found its force constants by perturbation theory, at 300 eV and Γ. They were interpolated to 4×4×4 wavevectors, with the long-ranged forces of the Born charges. A mode's diffusivity sums its couplings to the others by the heat flux, and we gave that sum's delta function a Gaussian's standard deviation of 0.36 meV, which is four spacings of the lower half of the modes. The modes have Bose–Einstein statistics, and the structure is frozen at every temperature. Anharmonicity, the long free paths of sound waves, any electrons' heat and a film's interfaces are left out.", "known_error": "It usually reads low, and it failed its check on changes. For about 35 chalcogenide glasses and films at room temperature, it gave a median of about 0.75 of the measured value, and 0.6 to 1.15 for eight in ten. Most bulk selenides read about 0.7, as did Ge₂Sb₂Te₅, the best-measured film, while one laboratory's films and two Te-rich glasses mostly read high. It followed the changes among bulk Ge–Ga–Se glasses, but among like tellurides it did worse than assuming none. Other temperatures are unchecked, and many such glasses soften or crystallise below 600 K.", "at_300_k_w_per_m_k": 0.146, "along_x_y_and_z_at_300_k_w_per_m_k": [0.126, 0.163, 0.148], "by_temperature_w_per_m_k": {"100 K": 0.131, "150 K": 0.139, "200 K": 0.143, "250 K": 0.145, "300 K": 0.146, "400 K": 0.147, "500 K": 0.148, "600 K": 0.148}}, "dielectric_response": {"method": "Perturbation theory in r²SCAN+rVV10 by our DFT code, on one shifted k-point, with the ions' part from the harmonic modes at Γ. One soft mode can dominate that part in a cell.", "known_error": "These weren't checked against measurements, and defect levels in a quenched cell's gap can inflate them. In 99 chalcogenide cells the electronic constant was a median 6% above that of a method in VASP, and the static one 9%.", "electronic_dielectric_constant": 7.69, "static_dielectric_constant": 10.5, "mean_born_charges_e": {"As": 1.71, "Se": -0.84}}, "run_times": ["r²SCAN+rVV10 relaxation, perturbation theory with a field and Allen–Feldman sums in our DFT code (103 atoms): 1,229 s on 16 vCPUs (AMD EPYC)."]}